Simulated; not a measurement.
{"formula": "Sc3MoO7", "space_group": "C222_1", "property": "electronic permittivity and Born charges", "method": {"name": "HSE06 perturbation theory, with the ions held, on the structure from r²SCAN+U (U = 2.7 eV on Mo), in its magnetic order", "program": "dft", "known_error": "In our tests of HSE06 on 15 magnetic insulators, beside four in which it gave no value or didn't finish, the electronic permittivity was typically 6% from the measured one, and no crystal's mean error was much over 10%, except in two compounds of Eu, whose values were 20 and 51% too high, but no tested crystal had a moment on a 4d or 5d metal."}, "notes": ["The indices and the reflectance, at normal incidence, hold well below the gap and above the vibrations, and the polarisability is by Clausius and Mossotti's relation. A single permittivity is a mean over directions, and the single index and the reflectance follow from the mean electronic permittivity. The principal indices are listed lowest first, and the birefringence is their spread.", "Tensors have x along a and y in the plane of a and b, and a Born tensor is that of the atom at its site's listed position, with a row for each direction of the field. An element's sites are numbered in the structure's order.", "The remaining notes are on the crystal's structure and ground state.", "The gap in r²SCAN+U may be too narrow, but a U on Mo or W can also open a gap in a crystal that is really a metal.", "r²SCAN+U can choose the wrong magnetic order, or give one to a crystal that really has none.", "A U can give moments to a compound with one d electron that really has none, as it does the metal SrVO₃, and VO₂, whose ions really pair."], "caution": "Some of these results are doubtful; see the notes after them.", "structure": {"cell": {"a": 7.177, "b": 9.969, "c": 7.013}, "sites": [["Sc", "4a", 0.0437, 0, 0], ["Sc", "8c", 0.2298, 0.2653, 0.7571], ["Mo", "4a", 0.5055, 0, 0], ["O", "4b", 0, 0.1299, 0.25], ["O", "4b", 0, 0.5872, 0.25], ["O", "4b", 0, 0.8596, 0.25], ["O", "8c", 0.188, 0.3685, 0.0436], ["O", "8c", 0.2114, 0.3763, 0.4702]], "relaxed_in": "r²SCAN+U (U = 2.7 eV on Mo)", "starting_structure": "a calculated one from the Alexandria database"}, "values": {"electronic_permittivity": 4.86, "refractive_index": 2.2, "principal_refractive_indices": [2.15, 2.222, 2.241], "birefringence": 0.091, "reflectance_below_the_gap": 0.141, "electronic_polarisability_Å3_per_formula_unit": 16.9, "electronic_permittivity_tensor": [[4.94, 0, 0], [0, 5.02, 0], [0, 0, 4.62]], "born_charges_e": [{"site": "Sc1", "mean": 3.75, "tensor": [[3.84, 0, 0], [0, 3.41, 0.02], [0, 0.05, 3.98]]}, {"site": "Sc2", "mean": 4.11, "tensor": [[3.97, -0.34, -0.31], [0.01, 4.66, 0.32], [-0.09, -0.05, 3.7]]}, {"site": "Mo", "mean": 6.83, "tensor": [[7.18, 0, 0], [0, 7.22, 0.55], [0, 1.36, 6.09]]}, {"site": "O1", "mean": -2.6, "tensor": [[-2.87, 0, 0.22], [0, -2.48, 0], [0.26, 0, -2.45]]}, {"site": "O2", "mean": -2.73, "tensor": [[-1.77, 0, 0.03], [0, -2.1, 0], [0.1, 0, -4.33]]}, {"site": "O3", "mean": -2.68, "tensor": [[-3.06, 0, 0.23], [0, -2.76, 0], [0.18, 0, -2.22]]}, {"site": "O4", "mean": -2.74, "tensor": [[-2.58, 1.55, -0.34], [1.68, -3.5, 0.27], [-0.52, 0.55, -2.14]]}, {"site": "O5", "mean": -2.66, "tensor": [[-3.06, 0.94, 0.14], [0.69, -2.81, -0.16], [0.39, -0.45, -2.11]]}]}, "ground_state": {"method": "r²SCAN+U", "program": "dft", "energy_above_hull_meV_per_atom": 78, "magnetic_order": "ferromagnetic", "kind_of_order_is_decided_in_this_method": false}, "notes_on_the_results": {"notes": ["Where the gap without exact exchange is narrow or closed, as it is here, HSE06's electronic permittivity can be far off.", "The structure's stability wasn't tested in HSE06. In r²SCAN+U a vibration at Γ is imaginary, at 104i cm⁻¹.", "The remaining notes are on the crystal's structure and ground state.", "The magnetic order is undecided, since the lowest states are too close to rank with confidence.", "The gap depends on the order: in r²SCAN+U and on the same k-points, another state, with opposed spins and no net moment, has a gap that is 0.27 eV wider."]}, "run_times": {"this_property": ["HSE06 single point (22 atoms, 36 k-points, spin-polarised): 4.4 min on 16 vCPUs (AMD EPYC).", "HSE06 DFPT permittivity and Born charges with their ground state (22 atoms, 36 k-points, further k-points of its own for the field's response, spin-polarised): 5.3 min on 32 vCPUs (AMD EPYC).", "Together these used 4.0 vCPU-hours."]}}